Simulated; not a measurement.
{"formula": "La3MgAlSe7", "space_group": "P6_3", "property": "piezoelectric response", "method": {"name": "r²SCAN+rVV10, from the Berry phases and stresses of strained cells, the Born charges and the vibrations at Γ, at 0 K, with the response to a field in r²SCAN", "program": "dft", "known_error": "In our tests of r²SCAN on three crystals like wurtzite, d₃₃ was 2 to 20% from the measured one, and a soft crystal's coefficients, or those whose electrons' and atoms' parts largely cancel, can be much further off."}, "notes": ["The coefficients are the independent ones of one domain, in Voigt's notation, with x along a and y in the plane of a and b. e is for a held strain, and d for a free crystal. Both change sign in the inverted crystal.", "The remaining notes are on the crystal's structure and ground state.", "The gap in r²SCAN+rVV10 is typically 20 to 30% too narrow, by our tests."], "structure": {"cell": {"a": 10.569, "c": 6.402}, "sites": [["La", "6c", 0.1482, 0.3764, 0], ["Mg", "2a", 0, 0, 0.2935], ["Al", "2b", "1/3", "2/3", 0.4159], ["Se", "2b", "1/3", "2/3", 0.7833], ["Se", "6c", 0.0945, 0.5738, 0.2728], ["Se", "6c", 0.0965, 0.2405, 0.5509]], "relaxed_in": "r²SCAN+rVV10", "starting_structure": "a guess, made by putting other elements into another crystal's structure, and relaxing or resizing it with learned potentials"}, "values": {"largest_longitudinal_e_C_per_m2": 1.48, "largest_longitudinal_d_pC_per_N": 57.5, "largest_shear_d_pC_per_N": 62.1, "size_of_hydrostatic_d_pC_per_N": 12.7, "largest_longitudinal_g_mV_m_per_N": 219, "largest_thickness_coupling_k2_percent": 18.0, "largest_shear_thickness_coupling_k2_percent": 19.3, "largest_clamped_film_e31f_C_per_m2": 1.34, "largest_harvesting_figure_GPa": 8.7, "e_C_per_m2": {"e14": -0.04, "e15": 0.11, "e31": 0.23, "e33": -1.48}, "d_pC_per_N": {"d14": -1.2, "d15": 3.4, "d31": 22.4, "d33": -57.5}, "elastic_constants_GPa": {"C11": 94.1, "C12": 28.8, "C13": 43.8, "C33": 60.0, "C44": 33.1}}, "ground_state": {"method": "r²SCAN+rVV10", "program": "dft", "energy_above_hull_meV_per_atom": 0, "magnetic_order": "none"}, "notes_on_the_results": {"notes": ["The longitudinal e is largest in size along c, at −1.48 C/m². Of that, −0.15 comes from the electrons with the atoms held, and −1.33 from the atoms' shifts, to which the vibration at 70 cm⁻¹ (78% Se and 14% La, by kinetic energy) gives −0.96.", "A plate's most nearly longitudinal thickness vibration has a coupling k² of up to 18.0%, with the plate's normal along c. Along it, the static permittivity with the cell held is 18.9, and the stiffness against stretching is 60 GPa. A shear thickness vibration's k² is up to 19.3%, with the normal along any direction 34° from c. Its motion is along (x, y, z) = (0.74, 0.01, −0.68) if the normal lies between x and z, with an e of 0.79 C/m² in size and a stiffness at zero field of 16.4 GPa. The static permittivity along that normal is 17.9.", "In a film that its substrate holds in the plane, the transverse coefficient e₃₁,f, which is the charge on its faces for a stretch in the plane, is up to 1.34 C/m² in size, with the film's normal along any direction 18° from c. With that normal, e₃₁,f is +1.34 C/m² for a stretch along (x, y, z) = (0.01, 1.00, 0.00) if the normal lies between x and z, against +1.01 for one across that. Of the +1.34, +0.14 comes from the electrons with the atoms held, and +1.20 from the atoms' shifts. The harvesting figure e₃₁,f²/ε is up to 8.7 GPa, with the normal along any direction 16° from c, where the film's relative permittivity is 23.5.", "In size, the largest longitudinal d is 57.5 pC/N, along c. The largest voltage coefficient g of a plate with electrodes on its faces, which is d over the free crystal's permittivity, both along its normal, is 219 mV m/N, along c. The largest shear coefficient of any cut is 62.1 pC/N in size, with the field along any direction 35° from c, and the shear in a plane that contains the field. The hydrostatic coefficient, which is the polarisation that an equal pressure on all sides gives, is 12.7 pC/N in size. For a field along the polar axis, in whichever sense gives the larger result, the least of the three principal strain coefficients is −22.4 pC/N."]}, "run_times": {"this_property": ["r²SCAN+rVV10 finite-difference Γ-point phonons with their ground state (24 atoms, 45 k-points): 11 min on 16 vCPUs (Intel Xeon).", "r²SCAN DFPT permittivity and Born charges with their ground state (24 atoms, 45 k-points, further k-points of its own for the field's response): 26 s on 16 vCPUs (AMD EPYC).", "r²SCAN+rVV10 single point with Berry-phase polarisation, 3 runs (24 atoms, 36 k-points): 57 to 58 s each on 4 vCPUs (Intel Xeon), summing to 2.9 min.", "r²SCAN+rVV10 single point with Berry-phase polarisation, 2 runs (24 atoms, 36 k-points): 30 to 62 s each on 16 vCPUs (Intel Xeon).", "Together these used 3.7 vCPU-hours."]}}